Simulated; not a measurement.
{"formula": "Ac2CuP2O", "space_group": "C2/m", "property": "relaxed structure and formation energy", "method": {"name": "r²SCAN", "program": "dft", "known_error": "On compounds other than oxides and halides in our tests, it missed measured formation enthalpies by 0.06 eV per atom and volumes by 1.6% on average."}, "notes": ["A learned potential took the relaxation's first steps, and DFT finished it. No distortion of lower symmetry was looked for, except any that an order of spins or orbitals brings, so the crystal may be unstable against one.", "The values with spin–orbit coupling rest on a further run, with no atom moved. All the others leave it out.", "The hull is built from a list of measured and predicted phases of these elements, in the same method. Most of those were relaxed by a learned potential and then loosely by DFT, which in a few left the potential's cell as it was.", "In our tests the cohesive energies of 22 transition metals missed by 0.4 eV per atom on average, and a compound carries its elements' errors in proportion.", "A label such as Ac1 counts that element's sites, in the structure's order.", "The formation energy is relative to fcc Ac, fcc Cu, black P (measured enthalpies usually start from red P or else from white P, which lies higher) and O₂ molecules.", "Our list of phases has no other structure of this formula, so none was compared.", "r²SCAN binds monovalent Cu in oxides too weakly against divalent Cu and the metal, by about 0.1 eV for each Cu atom in our test against measurement. So it makes Cu₂O unstable against CuO and Cu, though the real one is stable.", "Actinium has no stable isotope, so this crystal is radioactive.", "r²SCAN puts Cu's and Ag's filled d levels too high, so such a compound's gap is typically 0.6 to 1.1 eV too narrow, and can close."], "caution": "Some of these results are doubtful; see the notes after them.", "structure": {"cell": {"a": 15.613, "b": 4.236, "c": 10.321, "beta": 128.99}, "sites": [["Ac", "4i", 0.1265, 0, 0.4496], ["Ac", "4i", 0.1733, 0, 0.1118], ["Cu", "4i", 0.4073, 0, 0.1937], ["P", "4i", 0.1414, 0, 0.7727], ["P", "4i", 0.4686, 0, 0.8671], ["O", "4i", 0.2754, 0, 0.4212]], "relaxed_in": "r²SCAN", "before_relaxation": {"source": "a guess, made by putting other elements into another crystal's structure, and relaxing or resizing it with learned potentials", "space_group": "C2/m", "cell": {"a": 15.559, "b": 4.212, "c": 10.243, "beta": 128.49}, "sites": [["Ac", "4i", 0.1272, 0, 0.4508], ["Ac", "4i", 0.173, 0, 0.1068], ["Cu", "4i", 0.4113, 0, 0.2005], ["P", "4i", 0.1396, 0, 0.7701], ["P", "4i", 0.4672, 0, 0.866], ["O", "4i", 0.2729, 0, 0.4166]]}}, "values": {"formation_energy_eV_per_atom": -1.888, "energy_above_hull_meV_per_atom": 0, "cohesive_energy_eV_per_atom": 5.31, "band_gap_eV": 0.15, "gap_is_direct": false, "least_direct_gap_eV": 0.27, "density_g_per_cm3": 7.46, "volume_Å3_per_atom": 22.1, "magnetic_order": "none", "formation_energy_with_spin_orbit_eV_per_atom": -1.886, "band_gap_with_spin_orbit_eV": 0.16, "least_direct_gap_with_spin_orbit_eV": 0.28, "dimensions_of_bonding": 3, "is_polar": false, "nearest_neighbours_Å": {"P–P": 2.26, "Cu–P": 2.35, "Ac–O": 2.46}, "neighbours": {"Ac1": "3 O (2 at 2.46 and 1 at 2.52 Å), 4 P (1 at 3.19, 1 at 3.27 and 2 at 3.36 Å) and 2 Cu at 3.44 Å", "Ac2": "1 O at 2.52 Å, 7 P at 3.15 to 3.30 Å and 3 Cu (1 at 3.19 and 2 at 3.32 Å)", "Cu": "3 P (2 at 2.35 and 1 at 2.38 Å) and 5 Ac (1 at 3.19, 2 at 3.32 and 2 at 3.44 Å) [CuP₃ trigonal plane]", "P1": "2 Cu at 2.35 Å (129° apart) and 5 Ac at 3.15 to 3.27 Å", "P2": "1 P at 2.26 Å, 1 Cu at 2.38 Å (P–P–Cu 121°) and 6 Ac (2 at 3.17, 2 at 3.30 and 2 at 3.36 Å)", "O": "4 Ac (2 at 2.46 and 2 at 2.52 Å)"}, "shortest_distances_of_other_pairs_Å": {"Ac–Ac": 3.92}, "lowest_mixture_of_other_formulas": [{"formula": "Ac3Cu4P4O2", "space_group": "I4/mmm", "share_of_atoms": 0.542, "formation_energy_eV_per_atom": -1.516, "structure_is_by_analogy": true}, {"formula": "AcP", "space_group": "Fm-3m", "share_of_atoms": 0.323, "formation_energy_eV_per_atom": -1.75, "structure_is_by_analogy": true}, {"formula": "Ac2O3", "space_group": "P-3m1", "share_of_atoms": 0.104, "formation_energy_eV_per_atom": -3.6, "structure_is_from": "the Materials Project"}, {"formula": "AcPO4", "space_group": "P2_1/c", "share_of_atoms": 0.031, "formation_energy_eV_per_atom": -3.333, "structure_is_by_analogy": true}], "energy_above_that_mixture_meV_per_atom": -23}, "notes_on_the_results": {"notes": ["With a gap as narrow as this crystal's, r²SCAN can put the wrong valley lowest, as it does in Ge.", "Through its 4 P and 3 O, Ac1 shares faces with 2 Ac, edges with 7 Ac and 2 Cu, and corners with 7 Ac and 2 Cu. Through its 7 P and 1 O, Ac2 shares faces with 5 Ac, edges with 6 Ac and 3 Cu, and corners with 7 Ac and 4 Cu. Through its 3 P, Cu shares edges with 5 Ac, and corners with 6 Ac and 2 Cu (Cu–P–Cu 129°).", "The relaxed crystal is itself among the listed phases, one built by analogy with a form of La₂AuP₂O.", "No moments survive from a start with parallel spins.", "The band gap is indirect, from a point near k = (0.25, 0, 0.08) to a point near k = (0.36, 0, −0.43). At their nearest, the two edges' k-points lie 0.26 Å⁻¹ apart. The least direct gap lies at a point near k = (0.32, 0, −0.43). Here k is in the reciprocal axes of the conventional cell.", "Spin–orbit coupling changes the gap by at most a third, and on average narrows the direct gaps by under a third of the least one, so the bands are taken not to be inverted by it."]}, "run_times": {"relaxation_and_ground_state": ["The learned potential PET-MAD, first guess at the structure, which DFT may not use (12 atoms): 9 s on 4 vCPUs (AMD EPYC).", "r²SCAN single point, 5 runs (12 atoms): from 18 s (48 k-points, light settings) to 62 s (40 k-points, spin-polarised) on 4 vCPUs (Intel Xeon), summing to 3.3 min.", "r²SCAN single point (12 atoms, 192 k-points): 17 s on 16 vCPUs (Intel Xeon).", "r²SCAN relaxation (12 atoms, 81 k-points, 8 steps): 57 s on 16 vCPUs (AMD EPYC).", "r²SCAN single point with band energies, 2 runs (12 atoms, 81 k-points): 14 s (bands at 64 k-points) and 19 s (bands at 148 k-points) on 16 vCPUs (AMD EPYC).", "r²SCAN single point with band energies, 2 runs (12 atoms, 81 k-points): 43 s (bands at 10 k-points) and 50 s (bands at 30 k-points) on 4 vCPUs (Intel Xeon).", "r²SCAN+SOC single point with band energies, 2 runs (12 atoms, 48 k-points): 62 s (bands at 14 k-points) and 6.1 min (with a search for the band edges over many further k-points) on 16 vCPUs (AMD EPYC).", "Together these used 2.7 vCPU-hours."]}}